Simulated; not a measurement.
{"formula": "Ba2ScInS5", "space_group": "Cmc2_1", "property": "dielectric response", "method": {"name": "r²SCAN perturbation theory for the field, and r²SCAN+rVV10 finite displacements for the vibrations, at 0 K", "program": "dft", "known_error": "In our tests against measurements, in r²SCAN, electronic permittivities over 5, in transition metals' compounds, were typically 16% too high (12 crystals), and static ones under 20 in those compounds were 13% off (10, mostly measured at room temperature)."}, "notes": ["The indices and the reflectance, at normal incidence, hold well below the gap and above the vibrations, and the polarisability is by Clausius and Mossotti's relation. A single permittivity is a mean over directions, and the single index and the reflectance follow from the mean electronic permittivity. The principal indices are listed lowest first, and the birefringence is their spread.", "Tensors have x along a and y in the plane of a and b, and a Born tensor is that of the atom at its site's listed position, with a row for each direction of the field. An element's sites are numbered in the structure's order.", "The listed frequencies are harmonic, at Γ and transverse, with each degenerate set given once. Stability away from Γ wasn't calculated.", "The static permittivity is for a cell that keeps its shape, so it leaves out any part from a piezoelectric strain.", "The remaining notes are on the crystal's structure and ground state.", "The gap in r²SCAN+rVV10 is typically 20 to 30% too narrow, by our tests."], "values": {"static_permittivity": 13.9, "electronic_permittivity": 5.54, "ionic_permittivity": 8.41, "refractive_index": 2.35, "principal_refractive_indices": [2.317, 2.333, 2.409], "birefringence": 0.092, "reflectance_below_the_gap": 0.163, "electronic_polarisability_Å3_per_formula_unit": 33.0, "static_permittivity_tensor": [[16.3, 0, 0], [0, 13.3, 0], [0, 0, 12.3]], "electronic_permittivity_tensor": [[5.8, 0, 0], [0, 5.44, 0], [0, 0, 5.37]], "born_charges_e": [{"site": "Ba1", "mean": 2.68, "tensor": [[2.42, 0, 0], [0, 2.74, 0.5], [0, 0.46, 2.88]]}, {"site": "Ba2", "mean": 2.78, "tensor": [[2.59, 0, 0], [0, 2.76, -0.41], [0, 0.01, 2.99]]}, {"site": "Sc", "mean": 3.46, "tensor": [[4.58, 0, 0], [0, 3.4, -0.04], [0, -0.1, 2.39]]}, {"site": "In", "mean": 2.75, "tensor": [[2.97, 0, 0], [0, 2.86, 0.24], [0, 0.33, 2.43]]}, {"site": "S1", "mean": -2.1, "tensor": [[-2.6, 0, 0], [0, -2.09, -0.12], [0, 0.05, -1.61]]}, {"site": "S2", "mean": -2.57, "tensor": [[-3.46, 0, 0], [0, -1.71, 0.08], [0, 0.01, -2.53]]}, {"site": "S3", "mean": -2.38, "tensor": [[-2.6, 0, 0], [0, -2.38, 0.01], [0, -0.1, -2.17]]}, {"site": "S4", "mean": -2.45, "tensor": [[-1.99, 0, 0], [0, -3.03, -0.05], [0, -0.13, -2.33]]}, {"site": "S5", "mean": -2.17, "tensor": [[-1.91, 0, 0], [0, -2.56, 0.09], [0, 0.05, -2.04]]}], "infrared_active_frequencies_cm-1": [54, 56, 61, 68, 72, 77, 83, 86, 89, 92, 102, 105, 108, 121, 130, 130, 147, 152, 161, 168, 175, 186, 192, 198, 209, 213, 214, 227, 242, 254, 259, 271, 276, 290, 294, 294, 316, 317, 317, 320, 345, 363], "permittivity_that_each_adds": [0.04, 0.26, 0.0, 0.05, 0.03, 0.04, 0.01, 0.01, 0.3, 0.19, 0.0, 0.01, 0.0, 0.96, 0.32, 0.46, 1.37, 0.26, 0.07, 0.05, 0.11, 0.88, 0.18, 0.0, 0.06, 0.21, 0.92, 0.5, 0.19, 0.06, 0.05, 0.04, 0.0, 0.2, 0.04, 0.01, 0.13, 0.27, 0.0, 0.05, 0.07, 0.0], "other_optical_frequencies_cm-1": [58, 62, 74, 105, 146, 178, 185, 214, 317], "highest_polar_longitudinal_frequency_cm-1": 364}, "structure": {"cell": {"a": 4.031, "b": 17.85, "c": 12.78}, "sites": [["Ba", "4a", 0, 0.1171, 0], ["Ba", "4a", 0, 0.1361, 0.3744], ["Sc", "4a", 0, 0.2141, 0.6648], ["In", "4a", 0, 0.4469, 0.2399], ["S", "4a", 0, 0.0554, 0.6285], ["S", "4a", 0, 0.2893, 0.0367], ["S", "4a", 0, 0.3112, 0.3048], ["S", "4a", 0, 0.3511, 0.6832], ["S", "4a", 0, 0.4955, 0.9094]], "relaxed_in": "r²SCAN+rVV10", "starting_structure": "a calculated one from the Alexandria database"}, "ground_state": {"method": "r²SCAN+rVV10", "program": "dft", "energy_above_hull_meV_per_atom": 14, "magnetic_order": "none"}, "notes_on_the_results": {"notes": ["Of the 8.41 that the ions add to the mean permittivity, 1.37 comes from the vibration at 147 cm⁻¹ (kinetic energy 72% S and 27% Sc), 0.96 from that at 121 cm⁻¹ (63% S, 20% Sc and 11% Ba) and 0.92 from that at 214 cm⁻¹ (85% S and 14% Sc). The lowest vibration that adds 0.1 or more is at 56 cm⁻¹ (37% In, 28% S and 26% Ba), and adds 0.26. The polar vibrations' mean frequency, weighted by what each adds and taken over inverse squares, is 137 cm⁻¹.", "The lowest optical vibration's kinetic energy is 61% Ba, 26% In and 13% S, and the highest one's 74% S and 22% In."]}, "run_times": {"this_property": ["r²SCAN+rVV10 finite-difference Γ-point phonons with their ground state (18 atoms, 40 k-points): 4.0 min on 16 vCPUs (Intel Xeon).", "r²SCAN DFPT permittivity and Born charges with their ground state (18 atoms, 40 k-points, further k-points of its own for the field's response): 39 s on 16 vCPUs (AMD EPYC).", "Together these used 75 vCPU-minutes."]}}